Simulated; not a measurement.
{"formula": "Zr6Ni16Ga7", "space_group": "Fm-3m", "property": "optical response and colour of a metal", "method": {"name": "r²SCAN", "program": "dft", "known_error": "In our tests on 21 metals, its reflectance near 633 nm missed the measured one by 4 percentage points in the median, but by 19 to 28 in copper, TiN and AuAl₂, and in an earlier test by 38 in VN."}, "notes": ["The spectrum is that of independent particles, without local fields or spin–orbit coupling. The free electrons' damping isn't calculated, but taken as 0.1 eV. The transitions between bands are smeared by 0.1 eV, and their lifetimes, which would smooth peaks and dips, are left out.", "A reflectance is a flat surface's at normal incidence, and the colour is that of its mirror reflection in daylight. They and ε are means over polarisations. The film is free-standing and has that mean ε, and the sunlight is AM1.5G. The sphere is far smaller than the wavelength, and a value for a range is a mean over photon energy.", "The lowest plasmon is taken as the first energy at which ε₁ rises through zero with an ε₂ under 2, or under 5 if that zero is sharp. The strongest peak of energy loss can lie far higher. Over 8 eV ε₁ often grazes zero, so the plasmon can be many eV wide, and another zero could have counted. Its energy hasn't been tested against measurement."], "structure": {"cell": {"a": 11.601}, "sites": [["Zr", "24e", 0.291, 0, 0], ["Ni", "32f", 0.1206, 0.1206, 0.1206], ["Ni", "32f", 0.3306, 0.3306, 0.3306], ["Ga", "4a", 0, 0, 0], ["Ga", "24d", 0, 0.25, 0.25]], "relaxed_in": "r²SCAN", "starting_structure": "a guess, made by putting other elements into another crystal's structure, and relaxing or resizing it with learned potentials"}, "values": {"unscreened_plasma_energy_of_free_electrons_eV": 2.5, "lowest_plasmon_eV": 16.19, "interband_onset_eV": null, "reflectance_percent": {"450 nm": 54, "550 nm": 56, "633 nm": 62, "650 nm": 61}, "permittivity_at_633_nm": {"ε1": -6.1, "ε2": 25}, "interband_ε2": {"0.5 eV": 136, "0.75 eV": 56, "1 eV": 33, "1.25 eV": 29, "1.5 eV": 26, "2 eV": 23, "3 eV": 13, "5 eV": 7.0}, "plasmonic_quality_−ε1/ε2_at_633_nm": 0.25, "colour_CIELAB": {"L*": 81, "a*": 2, "b*": 4, "C*": 4}, "sunlight_absorbed_by_an_opaque_piece_percent": 38, "daylight_through_a_10_nm_film_percent": 22, "absorption_of_a_small_sphere_in_water_um2_per_um3": {"400 to 700 nm": 16, "700 to 1350 nm": 4.9}, "mean_interband_ε2_from_800_to_2500_nm": 48}, "ground_state": {"method": "r²SCAN", "program": "dft", "energy_above_hull_meV_per_atom": 0, "magnetic_order": "none"}, "notes_on_the_results": {"notes": ["The mean ε₁ first rises through zero at 1.53 eV, but with an ε₂ of 26 that is too damped to count as a plasmon. The lowest zero that is sharp, or has little loss, is the plasmon at 16.19 eV.", "The mean ε₂ of the transitions between bands is already over 1 at 0.3 eV, the lowest energy that is looked at, so no onset is given. A clear window, in which it stays under 1 just above the plasmon, is looked for only where the plasmon lies under 5 eV.", "The absorption of a small sphere of it in water has no strong, clear peak between 0.5 and 5 eV, but rises to 70 μm² per μm³ by 5 eV. The sphere's plasmon needs ε₁ near −3.5 and a small ε₂."]}, "run_times": {"this_property": ["r²SCAN single point with independent-particle optics (29 atoms, 6×6×6 k-mesh, 460 bands, k·p interpolation between the k-points): 5.9 min on 4 vCPUs (Intel Xeon)."]}}